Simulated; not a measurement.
{"formula": "Ca3(PO4)2", "space_group": "Amm2", "property": "relaxed structure and formation energy", "method": {"name": "r²SCAN", "program": "dft", "known_error": "On oxides and halides in our tests, it missed measured formation enthalpies by 0.07 eV per atom and volumes by 1% on average. Its competing phases and elements may have used any of our builds. Put on one zero, their energies agreed within 0.13 meV per atom in nine of ten, but about one magnetic run in fifty ended in another state."}, "notes": ["A learned potential took the relaxation's first steps, and DFT finished it. No distortion of lower symmetry was looked for, except any that an order of spins or orbitals brings, so the crystal may be unstable against one.", "The hull is built from a list of measured and predicted phases of these elements, in the same method. Most of those were relaxed by a learned potential and then loosely by DFT, which in a few left the potential's cell as it was.", "A label such as Ca1 counts that element's sites, in the structure's order.", "The formation energy is relative to fcc Ca, black P (measured enthalpies usually start from red P or else from white P, which lies higher) and O₂ molecules.", "The relaxed crystal is itself among the listed phases, one from the Materials Project.", "The gap in r²SCAN is typically 20 to 30% too narrow, by our tests."], "caution": "Some of these results are doubtful; see the notes after them.", "values": {"formation_energy_eV_per_atom": -3.049, "energy_above_hull_meV_per_atom": 89, "cohesive_energy_eV_per_atom": 5.8, "band_gap_eV": 5.3, "gap_is_direct": false, "least_direct_gap_eV": 5.33, "density_g_per_cm3": 2.94, "volume_Å3_per_atom": 13.49, "magnetic_order": "none", "dimensions_of_bonding": 3, "is_polar": true, "nearest_neighbours_Å": {"P–O": 1.51, "Ca–O": 2.26}, "neighbours": {"Ca1": "6 O (2 at 2.33, 2 at 2.42 and 2 at 2.79 Å) [4 more O at 3.09 Å]", "Ca2": "6 O (3 at 2.26, 1 at 2.34 and 2 at 2.51 Å) [CaO₆ octahedron, uneven bonds, angles 75 to 100°]", "P1 and P2": "4 O at 1.51 to 1.58 Å", "O1": "1 P at 1.51 Å and 1 Ca at 2.26 Å", "O2 and O4": "1 P at 1.54 to 1.55 Å and 2 Ca at 2.26 to 2.34 Å", "O3": "1 P at 1.58 Å and 4 Ca (1 at 2.42, 2 at 2.51 and 1 at 2.79 Å)"}, "shortest_distances_of_other_pairs_Å": {"Ca–P": 3.01, "Ca–Ca": 3.27}, "lowest_mixture_of_other_formulas": [{"formula": "Ca10O(PO4)6", "space_group": "P-6", "share_of_atoms": 0.788, "formation_energy_eV_per_atom": -3.139, "structure_is_from": "the Materials Project"}, {"formula": "Ca2P2O7", "space_group": "P4_1", "share_of_atoms": 0.211, "formation_energy_eV_per_atom": -3.003}], "energy_above_that_mixture_meV_per_atom": 62}, "measured": ["Measured on Ca3(PO4)2 (phase not stated): cohesive energy 7278 kJ/mol (298 K, standard enthalpy of atomisation).", "Measured on Ca3(PO4)2 (phase not stated): cohesive energy 7278 kJ/mol, or 5.8024 eV per atom (298 K, enthalpy of atomisation at 298.15 K).", "Measured on Ca3(PO4)2 (phase not stated): density 3.07 g/cm³ (298 K).", "Measured on Ca3(PO4)2 (phase not stated): density 3.14 g/cm³ (288 to 298 K).", "Measured on Ca3(PO4)2 (phase not stated): density 3.14 g/cm³ (amorphous powder).", "Measured on Ca3(PO4)2 (beta, R3c): formation enthalpy -4120.8 kJ/mol, or -3.2853 eV/atom (298.15 K).", "Measured on Ca3(PO4)2 (phase not stated): formation enthalpy -986.2 kcal/mol, or -3.29 eV/atom (298 K).", "Measured on Ca3(PO4)2 (β, R3c): formation enthalpy -4120.8 kJ/mol (single crystal, 298 K).", "Measured on Ca3P2O8 (R-3m): volume 11.42 Å³/atom (diffraction)."], "structure": {"cell": {"a": 7.159, "b": 5.564, "c": 8.806}, "sites": [["Ca", "2a", 0, 0, 0], ["Ca", "4c", 0.2716, 0, 0.3161], ["P", "2a", 0, 0, 0.6576], ["P", "2b", 0.5, 0, 0.9564], ["O", "4c", 0.1726, 0, 0.5592], ["O", "4c", 0.3193, 0, 0.0534], ["O", "4d", 0, 0.2262, 0.7657], ["O", "4e", 0.5, 0.2263, 0.8559]], "relaxed_in": "r²SCAN", "before_relaxation": {"source": "a calculated one from the Materials Project", "space_group": "C2", "cell": {"a": 5.622, "b": 8.92, "c": 7.234, "beta": 90.54}, "sites": [["Ca", "2a", 0, 0, 0], ["Ca", "4c", 0.0052, 0.6801, 0.273], ["P", "2a", 0, 0.341, 0], ["P", "2b", 0, 0.0368, 0.5], ["O", "4c", 0.0118, 0.9406, 0.6806], ["O", "4c", 0.0195, 0.4389, 0.8285], ["O", "4c", 0.2252, 0.2328, 0.0084], ["O", "4c", 0.2262, 0.1366, 0.4941]]}}, "notes_on_the_results": {"notes": ["The crystal's relaxation began in space group C2 with 13 atoms in the primitive cell, and ended within 0.03 Å of the higher symmetry of space group Amm2.", "Through its 6 O, Ca1 shares faces with 2 Ca, an edge with 1 P, and corners with 8 Ca (Ca–O–Ca 100 to 178°) and 4 P. Through its 6 O, Ca2 shares a face with 1 Ca, edges with 2 Ca, and corners with 2 Ca (Ca–O–Ca 100°) and 6 P. Through its 4 O, P1 shares an edge with 1 Ca, and corners with 8 Ca. Through its 4 O, P2 shares corners with 8 Ca.", "The crystal lies 89 meV per atom above another structure of this formula, one from the Materials Project in space group R3. That structure has a formation energy of −3.138 eV per atom and 12.9 Å³ per atom, and is listed with 91 atoms in its primitive cell. On its own mesh of k-points, that structure's gap is 5.9 eV in r²SCAN.", "Another structure of this formula, a measured one (COD 9005865) in space group R-3m, lies 75 meV per atom below the crystal.", "No moments survive from a start with parallel spins.", "The band gap is indirect, from the zone-boundary point k = (0.5, 0, 0) to Γ. The least direct gap lies at Γ. Here k is in the reciprocal axes of the conventional cell."]}, "run_times": {"relaxation_and_ground_state": ["The learned potential PET-MAD, first guess at the structure, which DFT may not use (13 atoms): 14 s on 4 vCPUs (Intel Xeon).", "r²SCAN single point (13 atoms, 60 k-points, spin-polarised): 18 s on 4 vCPUs (Intel Xeon).", "r²SCAN relaxation, 2 runs (13 atoms): 12 s (60 k-points, 8 steps) and 15 s (245 k-points, 2 steps) on 16 vCPUs (Intel Xeon).", "r²SCAN single point with band energies (13 atoms, 60 k-points, bands at 109 k-points): 11 s on 16 vCPUs (Intel Xeon).", "r²SCAN single point with band energies (13 atoms, 60 k-points, bands at 21 k-points): 12 s on 4 vCPUs (Intel Xeon).", "Together these used 13 vCPU-minutes."]}}